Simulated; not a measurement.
{"formula": "LaSiF7", "space_group": "P2_1/m", "property": "electric field gradients and quadrupole couplings", "method": {"name": "r²SCAN", "program": "dft", "known_error": "In our tests on 74 crystals, 83 quadrupole couplings of various elements lay typically 10% from the measured ones, and within 25% four times in five, though small ones can be far off."}, "notes": ["The gradients are for atoms at rest. Vzz is the tensor's principal value of largest size. A coupling is the size of eQVzz/h, for the isotope's tabulated quadrupole moment Q (Stone, IAEA, INDC(NDS)-0833, 2021). A site's number counts its element's sites in the structure's order.", "The remaining notes are on the crystal's structure and ground state.", "The gap of a halide in r²SCAN is typically 25 to 35% too narrow, by our tests."], "caution": "Some of these results are doubtful; see the notes after them.", "structure": {"cell": {"a": 6.22, "b": 4.983, "c": 7.948, "beta": 101.75}, "sites": [["La", "2e", 0.1689, 0.25, 0.1838], ["Si", "2e", 0.3025, 0.25, 0.7155], ["F", "2e", 0.2628, 0.25, 0.4991], ["F", "2e", 0.343, 0.25, 0.9341], ["F", "2e", 0.8862, 0.25, 0.9368], ["F", "4f", 0.108, 0.0121, 0.7067], ["F", "4f", 0.498, 0.0136, 0.7255]], "relaxed_in": "r²SCAN", "starting_structure": "a guess, made by putting other elements into another crystal's structure, and relaxing or resizing it with learned potentials"}, "values": {"sites": {"La": {"Vzz_1e21_V_per_m2": 12.7, "asymmetry": 0.65, "Vzz_axis": "along b", "isotope": "139La", "quadrupole_coupling_size_MHz": 63.1, "highest_NQR_line_MHz": 12.9}, "Si": {"Vzz_1e21_V_per_m2": -0.39, "asymmetry": 0.89}, "F1": {"Vzz_1e21_V_per_m2": 13.8, "asymmetry": 0.08}, "F2": {"Vzz_1e21_V_per_m2": 12.8, "asymmetry": 0.05}, "F3": {"Vzz_1e21_V_per_m2": -4.39, "asymmetry": 0.71}, "F4": {"Vzz_1e21_V_per_m2": 13.4, "asymmetry": 0.08}, "F5": {"Vzz_1e21_V_per_m2": 13.6, "asymmetry": 0.05}}}, "ground_state": {"method": "r²SCAN", "program": "dft", "energy_above_hull_meV_per_atom": 0, "magnetic_order": "none"}, "notes_on_the_results": {"notes": ["Where the asymmetry is near 1, Vzz's sign and axis say little."]}, "run_times": {"this_property": ["r²SCAN single point with electric field gradients (18 atoms, 150 k-points): 7 s on 16 vCPUs (AMD EPYC)."]}}